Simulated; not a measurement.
{"formula": "Ca2MnSbO6", "space_group": "P-1", "property": "refractive index and optical absorption", "method": {"name": "r²SCAN+U by independent particles, moved to HSE06's gap, without excitons, local fields, phonons or spin–orbit coupling", "program": "dft", "known_error": "We have no test on magnets, and in our tests on 54 other crystals with direct gaps over 1.2 eV, it missed the refractive index measured below the gap by 3% on average."}, "notes": ["In a magnet one shift for all transitions is crude, and those within an ion's own shell, which colour many such crystals, are missing. If p, d or f levels of Sb form a band edge, spin–orbit coupling mixes them, which can brighten a weak or forbidden transition, though not one that parity forbids, and can shrink the spread between polarisations.", "The onsets share the error of HSE06's gap. In our tests on 44 magnetic insulators of 3d metals, HSE06 missed the measured gap, mostly an edge of absorption, by 0.7 eV on average, and was usually too wide.", "The remaining notes are on the crystal's structure and ground state.", "In our tests on oxides, the gap in r²SCAN with a U missed measured ones by 0.5 eV on average, and was about as often too wide as too narrow.", "r²SCAN+U can choose the wrong magnetic order, or give one to a crystal that really has none."], "structure": {"cell": {"a": 5.502, "b": 5.644, "c": 7.573, "alpha": 89.55, "beta": 89.63, "gamma": 85.88}, "sites": [["Ca", "2i", 0.0021, 0.5518, 0.2498], ["Ca", "2i", 0.4838, 0.0514, 0.249], ["Mn", "1a", 0, 0, 0], ["Mn", "1h", 0.5, 0.5, 0.5], ["Sb", "1b", 0, 0, 0.5], ["Sb", "1e", 0.5, 0.5, 0], ["O", "2i", 0.0935, 0.0288, 0.7537], ["O", "2i", 0.184, 0.2772, 0.4508], ["O", "2i", 0.219, 0.3143, 0.0438], ["O", "2i", 0.2961, 0.802, 0.0469], ["O", "2i", 0.3027, 0.7921, 0.4493], ["O", "2i", 0.4085, 0.5343, 0.7455]], "relaxed_in": "r²SCAN+U (U = 1.7 eV on Mn)", "starting_structure": "a calculated one from the Materials Project"}, "values": {"refractive_index_at_long_wavelengths": 2.01, "electronic_permittivity": 4.04, "refractive_index_at_589_nm": 2.07, "refractive_index_at_589_nm_by_polarisation": {"at 45° from a": 1.99, "at 46° from a": 2.11, "at 34° from c": 2.11}, "birefringence_at_long_wavelengths": 0.1, "birefringence_at_589_nm": 0.123, "abbe_number": null, "onset_of_direct_absorption_at_1_per_μm_eV": 3.82, "onset_above_band_gap_eV": 1.1, "onset_of_direct_absorption_at_10_per_μm_eV": 4.11, "direct_absorption_at_589_nm_per_μm": 0, "efficiency_of_an_ideal_solar_cell_0.5_μm_thick_by_direct_absorption_percent": 1.3}, "ground_state": {"method": "r²SCAN+U", "program": "dft", "energy_above_hull_meV_per_atom": 0, "magnetic_order": "antiferromagnetic"}, "notes_on_the_results": {"notes": ["Every transition is moved up by 1.27 eV, which makes the least direct gap 2.74 eV, as in HSE06. That is also its band gap, to within 0.02 eV.", "The transition across r²SCAN+U's least direct gap is forbidden or nearly so: its Kane energy 2|p|²/m is under 0.01 eV. No transition at that point up to 3.0 eV higher has a mean Kane energy of 1 eV.", "Direct absorption that is under 1 per μm, but can still matter in a thick piece, begins at the least direct gap of 2.74 eV.", "Some polarisation reaches 1 per μm at 3.71 eV, and at 3.88 eV all of them do, a spread of 0.17 eV. The first polarisation lies nearly perpendicular to the ab plane and the last at 39° from a, 88° apart.", "Up to 10 eV, the mean ε₂, smoothed by 0.1 eV, has peaks of 2.5 at 4.5 eV, 2.3 at 5.2 eV and 4.0 at 6.6 eV.", "The mean index rises by 0.0478 from 656 to 486 nm, for an Abbe number of 22.4, which doesn't count, since the crystal absorbs at or near those wavelengths.", "Sunlight (AM1.5G) offers 3.8 mA/cm² above the band gap of 2.72 eV, of which a film 500 nm thick on a mirror, with no reflection at its front, absorbs 0.6. With only the radiative loss of a perfect absorber with that gap, a film's efficiency would be 1.3%."]}, "run_times": {"this_property": ["HSE06 single point (40 atoms, 16 k-points, spin-polarised): 42 s on 32 vCPUs (AMD EPYC).", "r²SCAN+U single point with independent-particle optics (40 atoms, 90 k-points, 339 bands, k·p interpolation between the k-points, spin-polarised): 3.9 min on 16 vCPUs (AMD EPYC).", "r²SCAN+U single point with independent-particle optics (40 atoms, 90 k-points, 1 k-point for the optics, 110 empty bands, spin-polarised): 2.0 min on 16 vCPUs (AMD EPYC).", "Together these used 1.9 vCPU-hours."]}}